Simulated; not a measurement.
{"material": "amorphous TiO₂", "defect": "interstitial C", "method": "These results are calculated by density functional theory, in the hybrid HSE06 unless a key names another functional. The film is modelled by 6 periodic cells, with no surface, which were chosen from 8 for a low energy and a wide gap. First the learned potential PET-MAD-S 1.6 quenched them from the melt at about 50 K/ps, with springs to keep hot anions from pairing. r²SCAN then aged each by keeping whichever of over 100 local disturbances lowered it, and r²SCAN+rVV10 relaxed it to zero stress. Plain r²SCAN then relaxed its atoms once more. Each site is a random hollow of a cell. The film only relaxes about the defect, and isn't melted or annealed with it, so an impurity that was there during growth may be bonded otherwise. The search can move the defect by a bond or more, and to another place at each charge. Our plane-wave PAW DFT code relaxed each charge at fixed volume and spin, first in r²SCAN (500 eV) from distorted starts and from the neighbouring charges' structures, and then in HSE06 (450 eV) from the best of those, at Γ. Spin–orbit coupling and zero-point motion are left out. Charged cells have Kumagai and Oba's correction, and vertical levels that of Gake et al., both in our own code, with the film's dielectric constants from perturbation theory in r²SCAN, at Γ in one to three of its cells. A carrier that is trapped away from the defect gets a point charge of its own, even in a neutral cell. Where such a neutral has one pair and no spin, the defect's point charge is shifted by the dipole of the ions' moves. With a distant carrier the correction is rough, and can be off by more than the error stated below.", "known_error": "In our tests, mostly on vacancies, H and main-group guests in oxides and nitrides, a site's thermodynamic level in HSE06 moved by 0.05 eV in VASP at the same structures (root mean square), by 0.2 in a cell four times as large, and by 0.2 with 60% more starts, which moved a mean of six sites by 0.1. Most hardly moved, and a few by 1 eV or more. Those starts moved HSE06's vertical levels by 0.4 eV, and formation energies in both HSE06 and r²SCAN by 0.2, apart from two sites in Si₃N₄. Where we compared them, HSE06's gaps of such cells lay from about 1.5 eV under measured ones (SiO₂ and AlN) to about 1 over (Nb₂O₅), so whether a level near an edge is in a real film's gap isn't settled.", "check_against_measurements": "In HSE06, eleven vertical levels in amorphous oxides were 0.9 eV from measured absorption, photoemission and detrapping energies (root mean square), which misses our bar of 0.6, though an absorption also has the attraction that these leave out. The error in a change was 1.2 eV, against 2.1 for predicting none. HSE06's thermodynamic levels in two silicate glasses failed against redox potentials in melts: under 80% of pairs were in order, and changes were worse than predicting none. A melt compensates each charge and these cells don't, and the errors follow the defect's charge, by about 1 eV for each unit.", "definitions": "A level is the Fermi level at which two relaxed charges are equal in energy, whatever barrier lies between them. A vertical level keeps the atoms of its first charge, and has no attraction between electron and hole. Each method's edges are its own highest filled and lowest empty levels of the same cell with nothing added. They can be tail states, and they and the film's own traps can lie on the miscoordinated atoms that a fast quench leaves. U is the level at which a charge gains an electron less that at which it loses one. It is given only at sites where every carrier is on or beside the defect, and the spin on the C changes in both steps with no bond between anions made or broken, so its mean needn't be the difference of the mean levels. A carrier counts as spread if under about half of it lies in a sphere of 15 atoms' volume. So small a cell can't hold a shallow, hydrogen-like state. A state with no unpaired electron is spin-restricted. Some vertical levels' final states were also tried with two unpaired electrons, of parallel or opposed spins, and the lowest that is on or beside the defect counts. Each method has its own state of each charge, which is the lowest that it found before any correction, except that one with a spread carrier has to be 0.7 eV lower to count, and one with a carrier trapped elsewhere 0.5 eV. Charges that weren't tried can be lower, as the film itself can trap further carriers. A bond is any contact within 0.45 Å of the covalent radii's sum that no third atom bridges at over 80°. But two cations, or two anions, that have two N or O neighbours in common count as bonded only if they share a filled orbital near the gap. Formation energies have the Fermi level at the method's own valence edge, and exchange atoms with graphite. They leave out what the glass itself gained, where undoing the defect shows a gain. If the C held all the change, its formal valence would be the charge. An atom's spin or share is that in its Voronoi cell. Where a state lists contacts between the film's cations, two that have an N or O neighbour in common appear only if they share a filled orbital near the gap. A real bond can be missing from that list.", "charges_tried": ["+4", "+3", "+2", "+1", "0", "−1", "−2", "−3", "−4"], "site": "4 of 6", "place_angstrom": [4.88, 8.54, 2.75], "the_host_cells_atoms_by_number_of_bonds_in_r2scan": {"O": {"2": 16, "3": 46, "4": 10}, "Ti": {"4": 2, "5": 7, "6": 22, "7": 5}}, "structure_before_relaxing_made_from_the_r2scan_host": {"lattice_angstrom": [[10.589, 0.21, 0.247], [0.209, 10.843, 0.093], [0.248, 0.098, 10.787]], "positions_angstrom": {"O1": [4.36, 4.48, 0.69], "O2": [4.4, 3.55, 3.91], "O3": [6.6, 5.68, 9.8], "O4": [8.26, 1.69, 6.59], "O5": [0.23, 1.23, 9.55], "O6": [7.53, 3.65, 0.26], "O7": [5.27, 7.75, 9.95], "O8": [6.3, 8.4, 4.4], "O9": [2.71, 1.0, 9.96], "O10": [9.65, 1.86, 1.42], "O11": [5.15, 6.38, 3.42], "O12": [9.17, 4.1, 5.79], "O13": [9.73, 1.47, 4.36], "O14": [2.16, 7.64, 7.29], "O15": [6.7, 1.44, 4.33], "O16": [5.92, 8.26, 1.43], "O17": [1.65, 4.91, 0.65], "O18": [1.21, 3.0, 5.16], "O19": [9.97, 8.36, 7.82], "O20": [5.02, 11.01, 8.32], "O21": [1.53, 2.36, 2.55], "O22": [9.52, 4.67, 0.93], "O23": [6.15, 6.33, 6.13], "O24": [5.36, 10.74, 5.59], "O25": [3.48, 8.51, 4.7], "O26": [8.58, 3.46, 3.26], "O27": [1.55, 10.95, 1.4], "O28": [8.72, 2.81, 9.04], "O29": [8.7, 8.13, 2.75], "O30": [2.65, 4.91, 3.05], "O31": [4.94, 8.17, 7.07], "O32": [1.84, 6.01, 9.26], "O33": [10.25, 10.26, 3.14], "O34": [4.23, 5.68, 8.46], "O35": [10.91, 2.48, 7.53], "O36": [5.1, 2.55, 6.89], "O37": [10.17, 9.68, 0.49], "O38": [9.34, 7.13, 9.93], "O39": [0.26, 6.91, 0.8], "O40": [6.67, 3.71, 5.25], "O41": [6.74, 1.2, 0.63], "O42": [2.88, 9.31, 10.65], "O43": [2.73, 1.71, 7.47], "O44": [11.11, 8.79, 5.41], "O45": [5.82, 2.89, 9.52], "O46": [7.45, 5.16, 7.65], "O47": [3.3, 1.69, 4.91], "O48": [8.9, 10.67, 8.82], "O49": [8.42, 9.99, 5.31], "O50": [7.3, 6.3, 1.31], "O51": [4.2, 1.84, 1.37], "O52": [4.95, 10.31, 0.23], "O53": [2.67, 10.22, 6.71], "O54": [0.58, 3.67, 9.79], "O55": [10.02, 5.3, 8.28], "O56": [1.89, 4.13, 7.5], "O57": [6.98, 10.3, 2.7], "O58": [10.8, 6.26, 3.55], "O59": [3.26, 3.32, 9.47], "O60": [7.68, 5.84, 3.73], "O61": [0.97, 5.72, 5.89], "O62": [1.43, 8.18, 2.59], "O63": [10.82, 11.07, 6.74], "O64": [1.62, 10.93, 4.31], "O65": [6.15, 3.85, 2.23], "O66": [8.93, 6.74, 6.02], "O67": [0.88, 9.55, 8.85], "O68": [3.35, 6.85, 1.35], "O69": [7.35, 7.69, 8.48], "O70": [3.64, 5.91, 5.79], "O71": [7.95, 9.17, 10.67], "O72": [3.68, 9.83, 2.31], "Ti73": [6.67, 10.25, 0.93], "Ti74": [4.72, 7.19, 5.14], "Ti75": [4.5, 4.93, 2.55], "Ti76": [3.33, 4.97, 10.17], "Ti77": [9.33, 1.34, 7.91], "Ti78": [10.54, 7.0, 5.12], "Ti79": [0.19, 1.1, 2.45], "Ti80": [3.29, 0.39, 0.86], "Ti81": [7.06, 7.41, 10.6], "Ti82": [7.59, 5.26, 5.56], "Ti83": [10.26, 8.7, 2.05], "Ti84": [9.67, 3.01, 10.75], "Ti85": [5.87, 6.61, 8.03], "Ti86": [2.47, 3.14, 3.86], "Ti87": [4.48, 9.92, 6.96], "Ti88": [1.69, 1.22, 5.97], "Ti89": [2.62, 5.83, 7.33], "Ti90": [1.63, 6.22, 1.99], "Ti91": [8.24, 2.57, 4.84], "Ti92": [4.11, 8.37, 0.59], "Ti93": [1.15, 9.03, 7.07], "Ti94": [7.24, 4.03, 9.18], "Ti95": [2.43, 9.41, 3.56], "Ti96": [5.74, 2.72, 0.76], "Ti97": [8.95, 6.79, 8.0], "Ti98": [1.48, 10.5, 10.35], "Ti99": [6.82, 10.24, 4.49], "Ti100": [10.8, 4.31, 6.84], "Ti101": [9.6, 9.2, 9.55], "Ti102": [10.9, 5.87, 10.48], "Ti103": [1.59, 2.42, 8.87], "Ti104": [5.2, 2.29, 5.07], "Ti105": [4.44, 1.93, 8.4], "Ti106": [7.01, 7.44, 2.92], "Ti107": [10.11, 10.49, 5.02], "Ti108": [7.96, 4.62, 2.05], "C109": [4.88, 8.54, 2.75]}}, "gap_in_hse06_ev": 4.23, "gap_in_r2scan_ev": 2.96, "levels": [{"charges": "+4/+3", "above_valence_edge_in_hse06_ev": 3.39, "below_conduction_edge_in_hse06_ev": 0.85, "above_valence_edge_in_r2scan_ev": 2.85, "notes_on_hse06": ["Here a carrier lies mainly on the film's atoms beyond the defect's first neighbours at charge +3, in a trap that the film has anyway or that the defect made."]}, {"charges": "+3/+2", "above_valence_edge_in_hse06_ev": 3.35, "below_conduction_edge_in_hse06_ev": 0.88, "above_valence_edge_in_r2scan_ev": 2.96, "notes_on_hse06": ["Here a carrier lies mainly on the film's atoms beyond the defect's first neighbours at charge +3 and +2, in a trap that the film has anyway or that the defect made."]}, {"charges": "+2/+1", "above_valence_edge_in_hse06_ev": null, "below_conduction_edge_in_hse06_ev": null, "notes_on_hse06": ["Here there is no value, as our model of point charges can't reliably place the carriers of charge +1."]}, {"charges": "+1/0", "above_valence_edge_in_hse06_ev": null, "below_conduction_edge_in_hse06_ev": null, "notes_on_hse06": ["Here there is no value, as our model of point charges can't reliably place the carriers of charge +1."]}, {"charges": "0/−1", "above_valence_edge_in_hse06_ev": null, "below_conduction_edge_in_hse06_ev": null, "above_valence_edge_in_r2scan_ev": 3.07, "notes_on_hse06": ["Here there is no value, as our model of point charges can't reliably place the carriers of charge −1."]}, {"charges": "−1/−2", "above_valence_edge_in_hse06_ev": null, "below_conduction_edge_in_hse06_ev": null, "above_valence_edge_in_r2scan_ev": 2.62, "notes_on_hse06": ["Here there is no value, as our model of point charges can't reliably place the carriers of charge −1 and −2."]}, {"charges": "−2/−3", "above_valence_edge_in_hse06_ev": null, "below_conduction_edge_in_hse06_ev": null, "above_valence_edge_in_r2scan_ev": 2.97, "notes_on_hse06": ["Here there is no value, as our model of point charges can't reliably place the carriers of charge −2 and −3."]}, {"charges": "−3/−4", "above_valence_edge_in_hse06_ev": null, "below_conduction_edge_in_hse06_ev": null, "above_valence_edge_in_r2scan_ev": 3.27, "notes_on_hse06": ["Here there is no value, as our model of point charges can't reliably place the carriers of charge −3 and −4."]}, {"charges": "+4/+2", "above_valence_edge_in_hse06_ev": 3.37, "below_conduction_edge_in_hse06_ev": 0.87, "above_valence_edge_in_r2scan_ev": 2.91, "notes_on_hse06": ["Here a carrier lies mainly on the film's atoms beyond the defect's first neighbours at charge +2, in a trap that the film has anyway or that the defect made."]}, {"charges": "0/−2", "above_valence_edge_in_hse06_ev": null, "below_conduction_edge_in_hse06_ev": null, "above_valence_edge_in_r2scan_ev": 2.84, "notes_on_hse06": ["Here there is no value, as our model of point charges can't reliably place the carriers of charge −2."]}, {"charges": "−2/−4", "above_valence_edge_in_hse06_ev": null, "below_conduction_edge_in_hse06_ev": null, "above_valence_edge_in_r2scan_ev": 3.12, "notes_on_hse06": ["Here there is no value, as our model of point charges can't reliably place the carriers of charge −2 and −4."]}], "states_in_hse06": [{"charge": "+4", "unpaired_electrons": 0, "lowest_of_the_charges_tried_at_fermi_levels": "unknown, as one charge has no reliable energy", "formation_energy_in_r2scan_ev": -8.06, "correction_included_in_hse06_ev": 0.86, "bonds_of_the_added_C": "O at 1.22, O at 1.30, O at 1.32 Å", "unpaired_electrons_tried_in_either_method": [0], "starts": {"HSE06": 2, "r²SCAN": 14}, "largest_force_ev_per_angstrom": 0.036, "relaxed_positions_of_atoms_that_moved_over_0.15_angstrom": {"O1": [4.02, 4.48, 0.78], "O2": [4.46, 3.31, 3.91], "O3": [7.07, 5.42, 10.1], "O4": [8.41, 1.59, 6.46], "O5": [0.2, 1.33, 9.38], "O6": [7.69, 3.19, 0.4], "O7": [5.36, 7.56, 10.22], "O9": [2.4, 1.54, 10.31], "O10": [9.96, 1.82, 1.39], "O11": [4.79, 6.36, 3.23], "O12": [9.13, 4.03, 5.64], "O13": [9.74, 1.35, 4.19], "O14": [2.08, 7.69, 7.41], "O15": [6.73, 1.3, 4.25], "O16": [3.4, 9.35, 2.26], "O17": [1.56, 4.64, 0.7], "O18": [1.25, 2.93, 5.02], "O19": [9.87, 8.55, 7.8], "O20": [4.97, 11.13, 8.53], "O21": [1.79, 2.07, 2.3], "O22": [9.37, 4.8, 0.89], "O23": [6.11, 6.34, 5.9], "O24": [5.5, 10.77, 5.84], "O25": [3.48, 8.58, 4.84], "O26": [8.58, 3.29, 3.12], "O27": [1.07, 10.22, 1.16], "O29": [9.31, 7.84, 3.3], "O30": [2.66, 4.61, 3.02], "O31": [4.97, 8.27, 7.22], "O32": [1.72, 6.05, 9.34], "O33": [10.48, 10.08, 3.37], "O34": [4.14, 5.84, 8.47], "O35": [10.94, 2.57, 7.4], "O37": [9.28, 9.47, 0.76], "O40": [6.7, 3.56, 5.13], "O41": [6.78, 0.8, 0.84], "O42": [3.21, 9.57, 10.12], "O43": [2.73, 1.77, 7.61], "O44": [11.2, 8.87, 5.53], "O45": [5.86, 2.8, 9.64], "O46": [7.07, 4.85, 7.51], "O47": [3.35, 1.61, 5.09], "O48": [8.91, 10.84, 8.91], "O50": [7.18, 7.24, 1.43], "O51": [4.23, 2.0, 1.19], "O52": [5.31, 9.48, 1.3], "O53": [2.67, 10.27, 6.91], "O54": [0.37, 3.83, 9.68], "O55": [9.86, 5.34, 7.94], "O57": [7.52, 9.62, 2.81], "O58": [10.74, 5.68, 3.52], "O59": [3.19, 3.57, 9.57], "O60": [7.6, 5.73, 3.64], "O61": [0.94, 5.83, 5.74], "O62": [1.34, 7.66, 3.05], "O65": [6.13, 3.85, 2.05], "O66": [8.95, 6.75, 5.84], "O67": [0.74, 9.55, 9.14], "O68": [2.9, 6.86, 0.77], "O69": [7.28, 7.32, 8.29], "O71": [7.57, 9.11, 10.19], "O72": [5.0, 10.57, 3.24], "Ti73": [7.34, 9.93, 1.04], "Ti74": [4.69, 7.16, 4.85], "Ti75": [4.54, 4.69, 2.59], "Ti76": [3.26, 5.56, 10.21], "Ti78": [10.55, 7.01, 4.75], "Ti79": [0.29, 0.82, 2.4], "Ti80": [2.75, 2.85, 0.65], "Ti81": [7.17, 7.23, 10.36], "Ti82": [7.54, 5.07, 5.57], "Ti85": [5.68, 6.65, 7.65], "Ti86": [2.56, 2.86, 3.84], "Ti87": [4.51, 10.02, 7.15], "Ti90": [1.45, 5.87, 2.1], "Ti92": [3.85, 8.37, 0.38], "Ti93": [1.12, 9.1, 7.28], "Ti95": [2.09, 9.18, 3.99], "Ti96": [5.97, 2.4, 0.74], "Ti97": [9.02, 6.92, 7.72], "Ti98": [1.74, 10.71, 10.28], "Ti100": [10.81, 4.41, 6.62], "Ti101": [9.43, 9.28, 9.55], "Ti102": [10.68, 5.95, 10.54], "Ti103": [1.53, 2.7, 8.77], "Ti104": [5.24, 2.09, 5.15], "Ti106": [7.48, 7.55, 3.18], "Ti107": [10.03, 10.51, 5.18], "Ti108": [7.95, 4.47, 2.11], "C109": [4.59, 9.86, 2.34]}}, {"charge": "+3", "unpaired_electrons": 1, "carriers": "some trapped elsewhere in the film", "lowest_of_the_charges_tried_at_fermi_levels": "unknown, as one charge has no reliable energy", "formation_energy_in_r2scan_ev": -5.21, "correction_included_in_hse06_ev": 0.71, "bonds_of_the_added_C": "O at 1.22, O at 1.30, O at 1.31 Å", "atoms_with_most_spin": [{"atom": "Ti83", "spin": 0.86, "from_the_added_atom_angstrom": 4.9, "bonds": "O at 1.92, O at 1.95, O at 2.00, O at 2.05, O at 2.21, O at 2.25 Å"}], "unpaired_electrons_tried_in_either_method": [1], "starts": {"HSE06": 3, "r²SCAN": 24}, "largest_force_ev_per_angstrom": 0.036, "relaxed_positions_of_atoms_that_moved_over_0.15_angstrom": {"O1": [4.05, 4.53, 0.77], "O2": [4.47, 3.34, 3.95], "O3": [7.1, 5.41, 10.12], "O4": [8.4, 1.63, 6.48], "O5": [0.22, 1.34, 9.38], "O6": [7.68, 3.16, 0.43], "O7": [5.34, 7.52, 10.24], "O9": [2.43, 1.57, 10.3], "O10": [9.95, 1.85, 1.4], "O11": [4.78, 6.37, 3.21], "O12": [9.14, 4.04, 5.65], "O13": [9.75, 1.35, 4.2], "O14": [2.09, 7.71, 7.44], "O15": [6.74, 1.3, 4.26], "O16": [3.37, 9.36, 2.27], "O17": [1.6, 4.6, 0.7], "O18": [1.28, 2.93, 5.03], "O19": [9.88, 8.55, 7.8], "O20": [4.97, 11.13, 8.53], "O21": [1.79, 2.07, 2.31], "O22": [9.36, 4.77, 0.88], "O23": [6.09, 6.32, 5.89], "O24": [5.52, 10.77, 5.85], "O25": [3.5, 8.61, 4.85], "O26": [8.59, 3.31, 3.14], "O27": [1.06, 10.31, 1.12], "O29": [9.31, 7.83, 3.43], "O30": [2.67, 4.58, 3.0], "O31": [4.98, 8.27, 7.23], "O32": [1.72, 6.06, 9.35], "O33": [10.58, 10.09, 3.39], "O34": [4.14, 5.84, 8.45], "O35": [10.96, 2.58, 7.41], "O37": [9.23, 9.58, 0.68], "O40": [6.72, 3.57, 5.14], "O41": [6.73, 0.77, 0.84], "O42": [3.22, 9.57, 10.14], "O43": [2.74, 1.78, 7.62], "O44": [11.22, 8.88, 5.55], "O45": [5.86, 2.79, 9.66], "O46": [7.06, 4.85, 7.52], "O47": [3.38, 1.6, 5.1], "O48": [8.89, 10.86, 8.88], "O50": [7.24, 7.29, 1.42], "O51": [4.22, 2.07, 1.25], "O52": [5.3, 9.42, 1.33], "O53": [2.67, 10.28, 6.94], "O54": [0.39, 3.84, 9.68], "O55": [9.88, 5.35, 7.98], "O57": [7.55, 9.63, 2.82], "O58": [10.75, 5.63, 3.53], "O59": [3.21, 3.59, 9.56], "O60": [7.59, 5.73, 3.63], "O61": [0.94, 5.84, 5.78], "O62": [1.38, 7.58, 3.13], "O64": [1.73, 10.95, 4.46], "O65": [6.14, 3.85, 2.07], "O67": [0.74, 9.56, 9.14], "O68": [2.87, 6.87, 0.79], "O69": [7.28, 7.31, 8.3], "O71": [7.51, 9.12, 10.15], "O72": [5.0, 10.55, 3.25], "Ti73": [7.37, 9.9, 1.03], "Ti74": [4.7, 7.18, 4.84], "Ti75": [4.55, 4.7, 2.58], "Ti76": [3.27, 5.57, 10.19], "Ti78": [10.57, 7.01, 4.69], "Ti79": [0.3, 0.85, 2.39], "Ti80": [2.75, 2.89, 0.65], "Ti81": [7.17, 7.23, 10.37], "Ti82": [7.56, 5.1, 5.56], "Ti83": [10.47, 8.75, 2.01], "Ti85": [5.68, 6.64, 7.65], "Ti86": [2.59, 2.84, 3.84], "Ti87": [4.51, 10.02, 7.15], "Ti89": [2.53, 5.94, 7.22], "Ti90": [1.45, 5.84, 2.1], "Ti92": [3.84, 8.36, 0.39], "Ti93": [1.11, 9.11, 7.3], "Ti95": [2.09, 9.19, 4.02], "Ti96": [5.97, 2.39, 0.75], "Ti97": [9.02, 6.93, 7.71], "Ti98": [1.75, 10.74, 10.25], "Ti100": [10.8, 4.44, 6.65], "Ti101": [9.39, 9.32, 9.58], "Ti102": [10.66, 5.96, 10.53], "Ti103": [1.54, 2.72, 8.77], "Ti104": [5.26, 2.11, 5.16], "Ti106": [7.54, 7.58, 3.19], "Ti107": [10.06, 10.51, 5.18], "Ti108": [7.95, 4.46, 2.12], "C109": [4.58, 9.84, 2.35]}}, {"charge": "+2", "unpaired_electrons": 2, "carriers": "some trapped elsewhere in the film", "lowest_of_the_charges_tried_at_fermi_levels": "unknown, as one charge has no reliable energy", "formation_energy_in_r2scan_ev": -2.25, "correction_included_in_hse06_ev": 0.5, "bonds_of_the_added_C": "O at 1.22, O at 1.30, O at 1.31 Å", "atoms_with_most_spin": [{"atom": "Ti83", "spin": 0.86, "from_the_added_atom_angstrom": 4.9, "bonds": "O at 1.92, O at 1.96, O at 1.99, O at 2.06, O at 2.21, O at 2.24 Å"}, {"atom": "Ti88", "spin": 0.82, "from_the_added_atom_angstrom": 5.1, "bonds": "O at 2.03, O at 2.05, O at 2.09, O at 2.13, O at 2.14, O at 2.16, O at 2.17 Å"}], "other_minima": [{"uncorrected_energy_over_this_in_hse06_ev": 0.05, "unpaired_electrons": 2}, {"uncorrected_energy_over_this_in_hse06_ev": 1.04, "unpaired_electrons": 0, "carriers": "on or beside the defect"}, {"uncorrected_energy_over_this_in_hse06_ev": 1.25, "unpaired_electrons": 0}], "unpaired_electrons_tried_in_either_method": [0, 2], "starts": {"HSE06": 4, "r²SCAN": 46}, "largest_force_ev_per_angstrom": 0.024, "relaxed_positions_of_atoms_that_moved_over_0.15_angstrom": {"O1": [4.05, 4.54, 0.75], "O3": [7.11, 5.42, 10.11], "O4": [8.37, 1.67, 6.5], "O5": [0.23, 1.33, 9.37], "O6": [7.7, 3.16, 0.45], "O7": [5.35, 7.51, 10.23], "O9": [2.42, 1.57, 10.33], "O10": [9.98, 1.85, 1.41], "O11": [4.79, 6.43, 3.2], "O13": [9.78, 1.37, 4.24], "O14": [2.07, 7.71, 7.43], "O16": [3.39, 9.32, 2.26], "O17": [1.59, 4.61, 0.69], "O18": [1.3, 3.07, 5.02], "O19": [9.87, 8.56, 7.8], "O20": [4.99, 11.13, 8.52], "O21": [1.79, 2.1, 2.33], "O22": [9.37, 4.78, 0.87], "O23": [6.1, 6.33, 5.9], "O24": [5.51, 10.73, 5.85], "O25": [3.51, 8.61, 4.86], "O26": [8.6, 3.31, 3.13], "O27": [1.09, 10.3, 1.13], "O29": [9.31, 7.84, 3.42], "O30": [2.68, 4.64, 2.98], "O31": [4.96, 8.26, 7.24], "O32": [1.72, 6.07, 9.34], "O33": [10.51, 10.11, 3.36], "O34": [4.14, 5.84, 8.44], "O35": [10.93, 2.62, 7.42], "O36": [5.25, 2.55, 6.94], "O37": [9.23, 9.61, 0.67], "O40": [6.75, 3.6, 5.12], "O41": [6.72, 0.8, 0.83], "O42": [3.22, 9.57, 10.12], "O43": [2.79, 1.84, 7.64], "O44": [11.21, 8.88, 5.52], "O45": [5.86, 2.82, 9.66], "O46": [7.08, 4.86, 7.52], "O47": [3.46, 1.65, 5.03], "O48": [8.88, 10.88, 8.89], "O50": [7.25, 7.28, 1.41], "O51": [4.23, 2.09, 1.27], "O52": [5.3, 9.43, 1.31], "O53": [2.67, 10.26, 6.97], "O54": [0.4, 3.83, 9.69], "O55": [9.89, 5.38, 8.0], "O56": [1.83, 4.27, 7.44], "O57": [7.53, 9.64, 2.8], "O58": [10.74, 5.65, 3.52], "O59": [3.21, 3.6, 9.58], "O60": [7.6, 5.75, 3.64], "O61": [0.94, 5.87, 5.77], "O62": [1.37, 7.59, 3.1], "O65": [6.14, 3.89, 2.06], "O66": [8.94, 6.73, 5.87], "O67": [0.74, 9.57, 9.14], "O68": [2.87, 6.87, 0.77], "O69": [7.28, 7.32, 8.29], "O71": [7.51, 9.13, 10.15], "O72": [5.0, 10.54, 3.24], "Ti73": [7.37, 9.93, 1.02], "Ti74": [4.71, 7.19, 4.84], "Ti75": [4.55, 4.75, 2.57], "Ti76": [3.27, 5.56, 10.17], "Ti78": [10.56, 7.02, 4.69], "Ti79": [0.31, 0.85, 2.42], "Ti80": [2.75, 2.9, 0.66], "Ti81": [7.19, 7.23, 10.37], "Ti83": [10.47, 8.77, 1.99], "Ti85": [5.68, 6.65, 7.66], "Ti86": [2.61, 2.89, 3.86], "Ti87": [4.5, 10.02, 7.16], "Ti89": [2.52, 5.96, 7.2], "Ti90": [1.44, 5.86, 2.08], "Ti92": [3.84, 8.36, 0.37], "Ti93": [1.11, 9.14, 7.3], "Ti95": [2.1, 9.17, 4.0], "Ti96": [5.97, 2.42, 0.74], "Ti97": [9.03, 6.94, 7.72], "Ti98": [1.76, 10.75, 10.26], "Ti100": [10.83, 4.43, 6.63], "Ti101": [9.39, 9.34, 9.57], "Ti102": [10.66, 5.96, 10.5], "Ti103": [1.55, 2.7, 8.74], "Ti106": [7.54, 7.6, 3.18], "Ti107": [10.04, 10.49, 5.17], "Ti108": [7.96, 4.47, 2.11], "C109": [4.59, 9.83, 2.33]}}, {"charge": "+1", "unpaired_electrons": 1, "carriers": "some trapped elsewhere in the film", "lowest_of_the_charges_tried_at_fermi_levels": "unknown, as one charge has no reliable energy", "bonds_of_the_added_C": "O at 1.22, O at 1.30, O at 1.30 Å", "atoms_with_most_spin": [{"atom": "Ti83", "spin": -0.86, "from_the_added_atom_angstrom": 4.9, "bonds": "O at 1.92, O at 1.95, O at 2.00, O at 2.06, O at 2.21, O at 2.25 Å"}, {"atom": "Ti88", "spin": 0.84, "from_the_added_atom_angstrom": 5.0, "bonds": "O at 2.04, O at 2.06, O at 2.07, O at 2.12, O at 2.15, O at 2.19, O at 2.21 Å"}, {"atom": "Ti94", "spin": 0.83, "from_the_added_atom_angstrom": 6.7, "bonds": "O at 1.91, O at 1.92, O at 2.00, O at 2.02, O at 2.11 Å"}], "other_minima": [{"uncorrected_energy_over_this_in_hse06_ev": 0.29, "unpaired_electrons": 1}, {"uncorrected_energy_over_this_in_hse06_ev": 0.81, "unpaired_electrons": 1}, {"uncorrected_energy_over_this_in_hse06_ev": 0.92, "unpaired_electrons": 1}, {"uncorrected_energy_over_this_in_hse06_ev": 1.62, "unpaired_electrons": 1, "carriers": "on or beside the defect"}], "unpaired_electrons_tried_in_either_method": [1], "starts": {"HSE06": 7, "r²SCAN": 36}, "largest_force_ev_per_angstrom": 0.021, "relaxed_positions_of_atoms_that_moved_over_0.15_angstrom": {"O1": [4.04, 4.61, 0.74], "O2": [4.47, 3.6, 4.06], "O4": [8.47, 1.69, 6.46], "O5": [0.3, 1.29, 9.29], "O7": [5.32, 7.74, 10.26], "O9": [2.45, 1.61, 10.36], "O10": [9.84, 1.88, 1.32], "O11": [4.76, 6.48, 3.28], "O12": [9.23, 4.08, 5.59], "O13": [9.78, 1.44, 4.17], "O14": [2.06, 7.7, 7.38], "O16": [3.39, 9.4, 2.29], "O17": [1.52, 4.69, 0.68], "O18": [1.38, 3.04, 5.01], "O19": [9.87, 8.48, 7.84], "O20": [5.04, 10.99, 8.49], "O21": [1.7, 2.13, 2.3], "O22": [9.38, 4.77, 0.9], "O23": [6.07, 6.22, 5.97], "O24": [5.56, 10.5, 5.89], "O25": [3.52, 8.64, 4.9], "O26": [8.48, 3.36, 3.08], "O27": [1.06, 10.37, 1.1], "O29": [9.29, 7.88, 3.37], "O30": [2.64, 4.61, 2.91], "O32": [1.69, 6.11, 9.33], "O33": [10.53, 10.16, 3.34], "O34": [4.12, 5.88, 8.45], "O35": [10.96, 2.64, 7.41], "O36": [5.35, 2.49, 6.98], "O37": [9.23, 9.68, 0.66], "O38": [9.2, 7.05, 9.87], "O41": [6.79, 1.02, 0.91], "O42": [3.18, 9.63, 10.07], "O43": [2.84, 1.82, 7.68], "O44": [11.19, 8.89, 5.51], "O45": [5.76, 2.72, 9.72], "O47": [3.55, 1.64, 5.0], "O48": [8.87, 10.84, 8.85], "O50": [7.23, 6.92, 1.4], "O51": [4.18, 2.22, 1.43], "O52": [5.26, 9.62, 1.27], "O53": [2.67, 10.22, 7.0], "O54": [0.35, 3.82, 9.67], "O55": [10.03, 5.4, 7.96], "O56": [1.89, 4.27, 7.42], "O57": [7.47, 9.6, 2.71], "O58": [10.71, 5.7, 3.48], "O59": [3.12, 3.7, 9.63], "O61": [0.96, 5.86, 5.68], "O62": [1.37, 7.64, 3.09], "O64": [1.76, 10.92, 4.42], "O65": [6.09, 4.0, 2.11], "O66": [8.97, 6.77, 5.85], "O67": [0.7, 9.53, 9.15], "O68": [2.86, 6.93, 0.77], "O69": [7.29, 7.6, 8.28], "O71": [7.49, 9.14, 10.28], "O72": [5.02, 10.56, 3.29], "Ti73": [7.41, 10.11, 1.0], "Ti76": [3.27, 5.62, 10.18], "Ti77": [9.48, 1.43, 7.92], "Ti78": [10.57, 7.06, 4.72], "Ti79": [0.24, 0.91, 2.32], "Ti80": [2.71, 3.0, 0.69], "Ti81": [7.14, 7.26, 10.37], "Ti83": [10.46, 8.82, 1.97], "Ti85": [5.88, 6.53, 7.82], "Ti86": [2.65, 2.86, 3.84], "Ti87": [4.48, 9.83, 7.16], "Ti89": [2.58, 5.96, 7.24], "Ti90": [1.41, 5.92, 2.09], "Ti92": [3.8, 8.47, 0.38], "Ti93": [1.07, 9.11, 7.31], "Ti95": [2.12, 9.19, 4.02], "Ti96": [5.88, 2.55, 0.77], "Ti97": [8.97, 6.85, 7.76], "Ti98": [1.73, 10.8, 10.22], "Ti100": [10.87, 4.43, 6.6], "Ti101": [9.36, 9.32, 9.54], "Ti102": [10.7, 5.95, 10.51], "Ti103": [1.59, 2.72, 8.75], "Ti106": [7.54, 7.61, 3.13], "Ti107": [10.07, 10.57, 5.15], "C109": [4.58, 9.91, 2.34]}}, {"charge": "0", "unpaired_electrons": 2, "carriers": "some trapped elsewhere in the film", "lowest_of_the_charges_tried_at_fermi_levels": "unknown, as one charge has no reliable energy", "formation_energy_in_r2scan_ev": 3.46, "correction_included_in_hse06_ev": 0.25, "bonds_of_the_added_C": "O at 1.23, O at 1.30, O at 1.30 Å", "atoms_with_most_spin": [{"atom": "Ti83", "spin": -0.86, "from_the_added_atom_angstrom": 4.9, "bonds": "O at 1.92, O at 1.96, O at 1.99, O at 2.08, O at 2.13, O at 2.23 Å"}, {"atom": "Ti88", "spin": 0.85, "from_the_added_atom_angstrom": 5.0, "bonds": "O at 2.04, O at 2.05, O at 2.08, O at 2.15, O at 2.15, O at 2.20, O at 2.21 Å"}, {"atom": "Ti79", "spin": 0.85, "from_the_added_atom_angstrom": 4.4, "bonds": "O at 1.92, O at 2.00, O at 2.02, O at 2.04, O at 2.14, O at 2.39 Å"}, {"atom": "Ti94", "spin": 0.83, "from_the_added_atom_angstrom": 6.8, "bonds": "O at 1.91, O at 1.92, O at 2.00, O at 2.00, O at 2.12 Å"}], "other_minima": [{"uncorrected_energy_over_this_in_hse06_ev": 1.17, "unpaired_electrons": 0, "carriers": "on or beside the defect"}], "unpaired_electrons_tried_in_either_method": [0, 2], "starts": {"HSE06": 3, "r²SCAN": 44}, "largest_force_ev_per_angstrom": 0.026, "relaxed_positions_of_atoms_that_moved_over_0.15_angstrom": {"O1": [4.07, 4.51, 0.77], "O2": [4.47, 3.6, 4.04], "O5": [0.37, 1.18, 9.19], "O7": [5.34, 7.73, 10.24], "O9": [2.45, 1.53, 10.36], "O10": [9.9, 1.89, 1.25], "O11": [4.82, 6.48, 3.29], "O12": [9.22, 4.06, 5.62], "O14": [2.03, 7.65, 7.37], "O16": [3.39, 9.35, 2.27], "O17": [1.59, 4.63, 0.67], "O18": [1.33, 3.03, 5.01], "O19": [9.85, 8.46, 7.81], "O20": [5.02, 11.07, 8.53], "O21": [1.82, 2.19, 2.3], "O22": [9.42, 4.79, 0.92], "O23": [6.07, 6.23, 6.0], "O24": [5.52, 10.49, 5.93], "O25": [3.49, 8.59, 4.88], "O26": [8.51, 3.33, 3.11], "O27": [1.09, 10.21, 1.05], "O29": [9.27, 7.84, 3.36], "O30": [2.67, 4.7, 2.98], "O31": [4.92, 8.1, 7.23], "O33": [10.5, 10.1, 3.35], "O34": [4.14, 5.83, 8.47], "O35": [10.94, 2.62, 7.39], "O36": [5.29, 2.55, 6.98], "O37": [9.23, 9.65, 0.66], "O38": [9.2, 7.04, 9.87], "O41": [6.86, 1.01, 0.89], "O42": [3.21, 9.55, 9.99], "O43": [2.83, 1.8, 7.63], "O45": [5.82, 2.74, 9.7], "O47": [3.52, 1.66, 4.99], "O50": [7.23, 6.92, 1.41], "O51": [4.24, 2.07, 1.33], "O52": [5.26, 9.62, 1.25], "O53": [2.66, 10.19, 7.0], "O54": [0.4, 3.78, 9.68], "O55": [10.06, 5.4, 8.0], "O57": [7.45, 9.58, 2.72], "O58": [10.7, 5.67, 3.44], "O59": [3.2, 3.58, 9.59], "O61": [0.95, 5.82, 5.64], "O62": [1.37, 7.6, 3.07], "O64": [1.76, 10.9, 4.39], "O65": [6.11, 3.97, 2.14], "O66": [8.98, 6.74, 5.84], "O67": [0.69, 9.44, 9.15], "O68": [2.91, 6.86, 0.76], "O69": [7.31, 7.6, 8.28], "O71": [7.49, 9.13, 10.29], "O72": [5.0, 10.52, 3.29], "Ti73": [7.42, 10.1, 1.01], "Ti76": [3.3, 5.53, 10.21], "Ti77": [9.47, 1.4, 7.94], "Ti78": [10.58, 7.02, 4.68], "Ti79": [0.32, 0.84, 2.4], "Ti80": [2.76, 2.85, 0.67], "Ti81": [7.18, 7.24, 10.38], "Ti83": [10.48, 8.78, 1.95], "Ti85": [5.88, 6.54, 7.84], "Ti86": [2.63, 2.93, 3.84], "Ti87": [4.47, 9.86, 7.25], "Ti90": [1.42, 5.88, 2.05], "Ti92": [3.81, 8.43, 0.36], "Ti93": [1.06, 9.07, 7.29], "Ti95": [2.1, 9.16, 4.0], "Ti96": [5.93, 2.54, 0.75], "Ti97": [8.97, 6.82, 7.73], "Ti98": [1.73, 10.7, 10.2], "Ti99": [6.68, 10.19, 4.55], "Ti100": [10.87, 4.41, 6.6], "Ti101": [9.36, 9.27, 9.54], "Ti102": [10.71, 5.91, 10.48], "Ti103": [1.58, 2.65, 8.73], "Ti106": [7.52, 7.6, 3.14], "C109": [4.58, 9.88, 2.33]}}, {"charge": "−1", "unpaired_electrons": 1, "carriers": "some trapped elsewhere in the film", "lowest_of_the_charges_tried_at_fermi_levels": "unknown, as one charge has no reliable energy", "formation_energy_in_r2scan_ev": 6.53, "bonds_of_the_added_C": "O at 1.23, O at 1.30, O at 1.30 Å", "atoms_with_most_spin": [{"atom": "Ti83", "spin": 0.87, "from_the_added_atom_angstrom": 4.9, "bonds": "O at 1.93, O at 1.94, O at 1.99, O at 2.05, O at 2.20, O at 2.27 Å"}, {"atom": "Ti80", "spin": -0.84, "from_the_added_atom_angstrom": 4.5, "bonds": "O at 1.96, O at 1.98, O at 2.04, O at 2.13, O at 2.15, O at 2.16, O at 2.61 Å"}, {"atom": "Ti88", "spin": 0.84, "from_the_added_atom_angstrom": 5.0, "bonds": "O at 2.00, O at 2.01, O at 2.10, O at 2.12, O at 2.13, O at 2.21, O at 2.23 Å"}, {"atom": "Ti94", "spin": 0.81, "from_the_added_atom_angstrom": 6.7, "bonds": "O at 1.92, O at 1.94, O at 1.98, O at 2.02, O at 2.11 Å"}], "other_minima": [{"uncorrected_energy_over_this_in_hse06_ev": -0.18, "unpaired_electrons": 1, "carriers": "some spread over the cell"}, {"uncorrected_energy_over_this_in_hse06_ev": 0.64, "unpaired_electrons": 1}, {"uncorrected_energy_over_this_in_hse06_ev": 1.22, "unpaired_electrons": 1, "carriers": "on or beside the defect"}, {"uncorrected_energy_over_this_in_hse06_ev": 1.28, "unpaired_electrons": 1, "carriers": "on or beside the defect"}], "unpaired_electrons_tried_in_either_method": [1, 3], "starts": {"HSE06": 6, "r²SCAN": 46}, "largest_force_ev_per_angstrom": 0.019, "relaxed_positions_of_atoms_that_moved_over_0.15_angstrom": {"O1": [4.12, 4.59, 0.7], "O2": [4.44, 3.68, 4.15], "O4": [8.48, 1.7, 6.47], "O5": [0.39, 1.23, 9.2], "O7": [5.38, 7.75, 10.27], "O9": [2.56, 1.53, 10.27], "O10": [9.83, 1.86, 1.27], "O11": [4.71, 6.44, 3.24], "O12": [9.27, 4.07, 5.55], "O13": [9.76, 1.4, 4.14], "O16": [3.39, 9.37, 2.28], "O17": [1.52, 4.72, 0.58], "O18": [1.45, 2.97, 4.95], "O19": [9.87, 8.51, 7.84], "O20": [5.03, 11.08, 8.56], "O21": [1.7, 1.98, 2.32], "O22": [9.39, 4.77, 0.9], "O24": [5.6, 10.39, 5.96], "O25": [3.53, 8.57, 4.88], "O26": [8.51, 3.35, 3.07], "O27": [1.08, 10.36, 1.04], "O29": [9.33, 7.88, 3.31], "O30": [2.62, 4.49, 2.8], "O31": [4.89, 8.12, 7.34], "O32": [1.69, 6.1, 9.25], "O33": [10.6, 10.13, 3.32], "O34": [4.12, 5.86, 8.47], "O35": [10.97, 2.63, 7.36], "O36": [5.33, 2.59, 7.05], "O37": [9.25, 9.7, 0.66], "O38": [9.22, 7.02, 9.88], "O40": [6.83, 3.69, 5.2], "O41": [6.76, 1.02, 0.94], "O42": [3.22, 9.56, 10.01], "O43": [2.84, 1.82, 7.61], "O45": [5.73, 2.72, 9.8], "O47": [3.64, 1.6, 5.0], "O48": [8.89, 10.85, 8.85], "O50": [7.27, 6.92, 1.39], "O51": [4.23, 2.28, 1.74], "O52": [5.27, 9.62, 1.27], "O53": [2.67, 10.2, 7.04], "O54": [0.35, 3.79, 9.65], "O55": [10.08, 5.32, 7.88], "O56": [1.93, 4.25, 7.36], "O57": [7.48, 9.61, 2.7], "O58": [10.72, 5.67, 3.41], "O59": [3.15, 3.65, 9.53], "O61": [1.01, 5.83, 5.59], "O62": [1.42, 7.6, 3.05], "O64": [1.81, 10.87, 4.45], "O65": [6.12, 4.01, 2.19], "O66": [9.02, 6.77, 5.75], "O67": [0.72, 9.48, 9.16], "O68": [2.89, 6.9, 0.73], "O69": [7.28, 7.62, 8.29], "O71": [7.52, 9.14, 10.29], "O72": [5.01, 10.51, 3.31], "Ti73": [7.43, 10.13, 1.01], "Ti74": [4.74, 7.15, 4.94], "Ti76": [3.27, 5.54, 10.17], "Ti77": [9.5, 1.44, 7.92], "Ti78": [10.6, 7.04, 4.68], "Ti79": [0.24, 0.88, 2.28], "Ti80": [2.72, 2.96, 0.69], "Ti81": [7.21, 7.24, 10.36], "Ti82": [7.73, 5.31, 5.63], "Ti83": [10.51, 8.81, 1.92], "Ti84": [9.56, 3.13, 10.75], "Ti85": [5.87, 6.57, 7.86], "Ti86": [2.73, 2.75, 3.79], "Ti87": [4.48, 9.86, 7.28], "Ti88": [1.83, 1.16, 5.99], "Ti89": [2.6, 5.95, 7.24], "Ti90": [1.43, 5.89, 2.05], "Ti92": [3.83, 8.43, 0.36], "Ti93": [1.03, 9.08, 7.31], "Ti95": [2.13, 9.14, 4.02], "Ti96": [5.81, 2.57, 0.87], "Ti97": [8.95, 6.77, 7.74], "Ti98": [1.79, 10.78, 10.16], "Ti100": [10.92, 4.42, 6.55], "Ti101": [9.37, 9.31, 9.51], "Ti102": [10.76, 5.93, 10.47], "Ti103": [1.61, 2.7, 8.7], "Ti104": [5.34, 2.41, 5.21], "Ti106": [7.58, 7.61, 3.11], "C109": [4.59, 9.88, 2.35]}}, {"charge": "−2", "unpaired_electrons": 2, "carriers": "some trapped elsewhere in the film", "lowest_of_the_charges_tried_at_fermi_levels": "unknown, as one charge has no reliable energy", "formation_energy_in_r2scan_ev": 9.15, "bonds_of_the_added_C": "O at 1.23, O at 1.30, O at 1.30 Å", "atoms_with_most_spin": [{"atom": "Ti83", "spin": 0.87, "from_the_added_atom_angstrom": 4.9, "bonds": "O at 1.93, O at 1.93, O at 1.99, O at 2.05, O at 2.20, O at 2.27 Å"}, {"atom": "Ti95", "spin": 0.86, "from_the_added_atom_angstrom": 3.1, "bonds": "O at 1.87, O at 1.91, O at 2.01, O at 2.12, O at 2.18, O at 2.35 Å"}, {"atom": "Ti80", "spin": -0.84, "from_the_added_atom_angstrom": 4.6, "bonds": "O at 1.97, O at 1.99, O at 2.04, O at 2.13, O at 2.15, O at 2.15, O at 2.61 Å"}, {"atom": "Ti88", "spin": 0.83, "from_the_added_atom_angstrom": 5.1, "bonds": "O at 1.97, O at 2.02, O at 2.10, O at 2.13, O at 2.13, O at 2.22, O at 2.22 Å"}], "other_minima": [{"uncorrected_energy_over_this_in_hse06_ev": 0.56, "unpaired_electrons": 2}, {"uncorrected_energy_over_this_in_hse06_ev": 0.92, "unpaired_electrons": 0, "carriers": "on or beside the defect"}, {"uncorrected_energy_over_this_in_hse06_ev": 0.94, "unpaired_electrons": 2}, {"uncorrected_energy_over_this_in_hse06_ev": 0.96, "unpaired_electrons": 2}, {"uncorrected_energy_over_this_in_hse06_ev": 1.48, "unpaired_electrons": 0}, {"uncorrected_energy_over_this_in_hse06_ev": 2.34, "unpaired_electrons": 0}], "unpaired_electrons_tried_in_either_method": [0, 2], "starts": {"HSE06": 8, "r²SCAN": 43}, "largest_force_ev_per_angstrom": 0.034, "relaxed_positions_of_atoms_that_moved_over_0.15_angstrom": {"O1": [4.1, 4.6, 0.68], "O2": [4.44, 3.65, 4.13], "O4": [8.47, 1.71, 6.5], "O5": [0.37, 1.23, 9.24], "O6": [7.51, 3.53, 0.35], "O7": [5.41, 7.74, 10.29], "O8": [6.36, 8.26, 4.33], "O9": [2.56, 1.52, 10.27], "O10": [9.86, 1.84, 1.31], "O11": [4.7, 6.42, 3.15], "O12": [9.26, 4.07, 5.56], "O13": [9.71, 1.38, 4.14], "O16": [3.47, 9.38, 2.25], "O17": [1.53, 4.72, 0.58], "O18": [1.44, 2.98, 4.95], "O20": [5.03, 11.1, 8.55], "O21": [1.72, 1.98, 2.31], "O24": [5.63, 10.35, 5.97], "O25": [3.64, 8.5, 4.86], "O26": [8.49, 3.35, 3.09], "O27": [1.11, 10.34, 1.06], "O29": [9.36, 7.86, 3.33], "O30": [2.62, 4.47, 2.8], "O31": [4.9, 8.17, 7.5], "O32": [1.67, 6.09, 9.25], "O33": [10.62, 10.09, 3.35], "O34": [4.12, 5.85, 8.47], "O35": [10.96, 2.61, 7.37], "O36": [5.3, 2.61, 7.06], "O37": [9.3, 9.67, 0.66], "O38": [9.24, 6.97, 9.89], "O40": [6.82, 3.69, 5.21], "O41": [6.81, 1.01, 0.94], "O42": [3.25, 9.58, 10.01], "O43": [2.83, 1.8, 7.62], "O45": [5.74, 2.71, 9.81], "O47": [3.63, 1.58, 5.02], "O48": [8.9, 10.82, 8.85], "O50": [7.32, 6.87, 1.4], "O51": [4.25, 2.28, 1.71], "O52": [5.35, 9.62, 1.25], "O53": [2.67, 10.19, 6.99], "O54": [0.35, 3.78, 9.67], "O55": [10.07, 5.28, 7.88], "O56": [1.93, 4.22, 7.36], "O57": [7.54, 9.6, 2.7], "O58": [10.7, 5.63, 3.45], "O59": [3.15, 3.63, 9.51], "O61": [1.02, 5.83, 5.62], "O62": [1.42, 7.54, 3.08], "O64": [1.72, 10.98, 4.43], "O65": [6.13, 4.01, 2.17], "O66": [9.02, 6.76, 5.77], "O67": [0.75, 9.48, 9.14], "O68": [2.89, 6.93, 0.67], "O69": [7.31, 7.59, 8.32], "O71": [7.57, 9.12, 10.3], "O72": [5.07, 10.53, 3.28], "Ti73": [7.48, 10.12, 1.01], "Ti74": [4.74, 7.16, 4.85], "Ti75": [4.49, 4.77, 2.55], "Ti76": [3.25, 5.56, 10.17], "Ti77": [9.49, 1.42, 7.93], "Ti78": [10.61, 7.05, 4.71], "Ti79": [0.27, 0.86, 2.33], "Ti80": [2.72, 2.96, 0.68], "Ti81": [7.24, 7.22, 10.36], "Ti82": [7.71, 5.33, 5.65], "Ti83": [10.54, 8.79, 1.94], "Ti85": [5.85, 6.59, 7.87], "Ti86": [2.72, 2.73, 3.79], "Ti87": [4.48, 9.87, 7.28], "Ti89": [2.63, 5.92, 7.18], "Ti90": [1.4, 5.86, 2.1], "Ti92": [3.86, 8.44, 0.36], "Ti93": [1.05, 9.04, 7.26], "Ti95": [2.11, 9.21, 3.95], "Ti96": [5.85, 2.54, 0.86], "Ti97": [8.96, 6.74, 7.76], "Ti98": [1.79, 10.76, 10.17], "Ti100": [10.92, 4.39, 6.56], "Ti101": [9.41, 9.28, 9.52], "Ti103": [1.61, 2.68, 8.71], "Ti104": [5.34, 2.42, 5.21], "Ti106": [7.61, 7.59, 3.1], "C109": [4.66, 9.89, 2.32]}}, {"charge": "−3", "unpaired_electrons": 1, "carriers": "some trapped elsewhere in the film", "lowest_of_the_charges_tried_at_fermi_levels": "unknown, as one charge has no reliable energy", "formation_energy_in_r2scan_ev": 12.12, "bonds_of_the_added_C": "O at 1.23, O at 1.30, O at 1.30 Å", "atoms_with_most_spin": [{"atom": "Ti95", "spin": 0.87, "from_the_added_atom_angstrom": 3.1, "bonds": "O at 1.87, O at 1.91, O at 2.01, O at 2.12, O at 2.19, O at 2.34 Å"}, {"atom": "Ti83", "spin": 0.87, "from_the_added_atom_angstrom": 4.9, "bonds": "O at 1.91, O at 1.94, O at 1.98, O at 2.08, O at 2.13, O at 2.26 Å"}, {"atom": "Ti79", "spin": 0.85, "from_the_added_atom_angstrom": 4.5, "bonds": "O at 1.91, O at 1.96, O at 2.01, O at 2.05, O at 2.15, O at 2.34 Å"}, {"atom": "Ti94", "spin": -0.85, "from_the_added_atom_angstrom": 6.7, "bonds": "O at 1.93, O at 1.93, O at 1.96, O at 2.01, O at 2.12 Å"}], "other_minima": [{"uncorrected_energy_over_this_in_hse06_ev": 0.18, "unpaired_electrons": 1}, {"uncorrected_energy_over_this_in_hse06_ev": 0.53, "unpaired_electrons": 1}, {"uncorrected_energy_over_this_in_hse06_ev": 1.01, "unpaired_electrons": 1}, {"uncorrected_energy_over_this_in_hse06_ev": 1.42, "unpaired_electrons": 1, "carriers": "on or beside the defect"}], "unpaired_electrons_tried_in_either_method": [1], "starts": {"HSE06": 5, "r²SCAN": 45}, "largest_force_ev_per_angstrom": 0.049, "relaxed_positions_of_atoms_that_moved_over_0.15_angstrom": {"O1": [4.11, 4.61, 0.68], "O2": [4.45, 3.67, 4.1], "O4": [8.41, 1.73, 6.55], "O5": [0.41, 1.16, 9.15], "O7": [5.41, 7.75, 10.28], "O9": [2.52, 1.52, 10.28], "O10": [9.87, 1.86, 1.22], "O11": [4.74, 6.45, 3.14], "O12": [9.24, 4.07, 5.58], "O13": [9.66, 1.35, 4.23], "O16": [3.46, 9.38, 2.23], "O17": [1.56, 4.71, 0.58], "O18": [1.39, 3.0, 4.96], "O20": [5.03, 11.16, 8.56], "O21": [1.8, 2.07, 2.32], "O24": [5.58, 10.36, 5.98], "O25": [3.62, 8.49, 4.83], "O26": [8.51, 3.34, 3.11], "O27": [1.13, 10.23, 1.02], "O29": [9.34, 7.84, 3.33], "O30": [2.64, 4.57, 2.85], "O31": [4.9, 8.19, 7.52], "O32": [1.68, 6.08, 9.25], "O33": [10.59, 10.06, 3.36], "O34": [4.12, 5.85, 8.47], "O35": [10.94, 2.61, 7.36], "O36": [5.27, 2.66, 7.04], "O37": [9.3, 9.65, 0.66], "O38": [9.23, 6.98, 9.88], "O41": [6.84, 1.01, 0.92], "O42": [3.28, 9.58, 9.94], "O43": [2.82, 1.8, 7.59], "O45": [5.78, 2.74, 9.78], "O47": [3.6, 1.63, 5.0], "O50": [7.31, 6.91, 1.4], "O51": [4.29, 2.26, 1.64], "O52": [5.34, 9.64, 1.24], "O53": [2.66, 10.19, 6.99], "O54": [0.39, 3.76, 9.68], "O55": [10.06, 5.29, 7.92], "O56": [1.92, 4.23, 7.36], "O57": [7.53, 9.61, 2.71], "O58": [10.69, 5.63, 3.45], "O59": [3.2, 3.59, 9.48], "O61": [1.0, 5.82, 5.62], "O62": [1.41, 7.53, 3.07], "O65": [6.14, 4.01, 2.18], "O66": [9.02, 6.77, 5.77], "O67": [0.74, 9.43, 9.13], "O68": [2.89, 6.94, 0.64], "O69": [7.31, 7.61, 8.31], "O71": [7.56, 9.12, 10.3], "O72": [5.06, 10.52, 3.28], "Ti73": [7.49, 10.12, 1.01], "Ti74": [4.73, 7.16, 4.85], "Ti76": [3.25, 5.55, 10.17], "Ti77": [9.48, 1.41, 7.95], "Ti78": [10.6, 7.04, 4.71], "Ti79": [0.35, 0.83, 2.41], "Ti80": [2.74, 2.93, 0.65], "Ti81": [7.24, 7.22, 10.37], "Ti82": [7.7, 5.32, 5.65], "Ti83": [10.55, 8.79, 1.93], "Ti86": [2.69, 2.81, 3.8], "Ti87": [4.46, 9.9, 7.34], "Ti89": [2.62, 5.91, 7.18], "Ti90": [1.38, 5.87, 2.09], "Ti92": [3.86, 8.46, 0.33], "Ti93": [1.05, 9.04, 7.25], "Ti95": [2.1, 9.22, 3.93], "Ti96": [5.89, 2.55, 0.84], "Ti97": [8.95, 6.73, 7.74], "Ti98": [1.78, 10.72, 10.16], "Ti99": [6.68, 10.2, 4.58], "Ti100": [10.9, 4.39, 6.57], "Ti101": [9.41, 9.25, 9.51], "Ti103": [1.59, 2.65, 8.7], "Ti104": [5.32, 2.44, 5.19], "Ti105": [4.46, 2.07, 8.5], "Ti106": [7.6, 7.6, 3.11], "C109": [4.65, 9.89, 2.31]}}, {"charge": "−4", "unpaired_electrons": 2, "carriers": "some trapped elsewhere in the film", "lowest_of_the_charges_tried_at_fermi_levels": "unknown, as one charge has no reliable energy", "formation_energy_in_r2scan_ev": 15.39, "bonds_of_the_added_C": "O at 1.23, O at 1.30, O at 1.30 Å", "atoms_with_most_spin": [{"atom": "Ti95", "spin": 0.87, "from_the_added_atom_angstrom": 3.1, "bonds": "O at 1.87, O at 1.91, O at 2.00, O at 2.12, O at 2.20, O at 2.33 Å"}, {"atom": "Ti83", "spin": 0.87, "from_the_added_atom_angstrom": 4.9, "bonds": "O at 1.91, O at 1.93, O at 1.99, O at 2.06, O at 2.13, O at 2.26 Å"}, {"atom": "Ti79", "spin": 0.85, "from_the_added_atom_angstrom": 4.5, "bonds": "O at 1.91, O at 1.96, O at 2.00, O at 2.05, O at 2.14, O at 2.36 Å"}, {"atom": "Ti88", "spin": 0.84, "from_the_added_atom_angstrom": 5.1, "bonds": "O at 1.97, O at 2.02, O at 2.10, O at 2.12, O at 2.14, O at 2.21, O at 2.23 Å"}], "other_minima": [{"uncorrected_energy_over_this_in_hse06_ev": 0.14, "unpaired_electrons": 2}, {"uncorrected_energy_over_this_in_hse06_ev": 0.16, "unpaired_electrons": 2}, {"uncorrected_energy_over_this_in_hse06_ev": 0.59, "unpaired_electrons": 0, "carriers": "on or beside the defect"}, {"uncorrected_energy_over_this_in_hse06_ev": 0.99, "unpaired_electrons": 0}, {"uncorrected_energy_over_this_in_hse06_ev": 2.17, "unpaired_electrons": 0}], "unpaired_electrons_tried_in_either_method": [0, 2], "starts": {"HSE06": 6, "r²SCAN": 51}, "largest_force_ev_per_angstrom": 0.033, "relaxed_positions_of_atoms_that_moved_over_0.15_angstrom": {"O1": [4.1, 4.62, 0.68], "O2": [4.45, 3.64, 4.1], "O4": [8.41, 1.7, 6.55], "O5": [0.42, 1.17, 9.15], "O7": [5.43, 7.79, 10.27], "O8": [6.35, 8.25, 4.32], "O9": [2.54, 1.53, 10.29], "O10": [9.87, 1.85, 1.21], "O11": [4.73, 6.43, 3.13], "O12": [9.27, 4.04, 5.55], "O13": [9.66, 1.33, 4.23], "O15": [6.63, 1.3, 4.4], "O16": [3.47, 9.36, 2.23], "O17": [1.55, 4.72, 0.59], "O18": [1.41, 2.98, 4.96], "O20": [5.06, 11.17, 8.58], "O21": [1.8, 2.06, 2.31], "O24": [5.6, 10.33, 5.99], "O25": [3.62, 8.48, 4.84], "O26": [8.49, 3.3, 3.09], "O27": [1.15, 10.24, 1.02], "O29": [9.37, 7.86, 3.31], "O30": [2.63, 4.55, 2.86], "O31": [4.88, 8.22, 7.58], "O32": [1.66, 6.07, 9.24], "O33": [10.61, 10.06, 3.36], "O34": [4.11, 5.86, 8.46], "O35": [10.95, 2.61, 7.36], "O36": [5.27, 2.65, 7.03], "O37": [9.31, 9.66, 0.68], "O38": [9.25, 7.0, 9.91], "O40": [6.8, 3.64, 5.2], "O41": [6.84, 1.02, 0.92], "O42": [3.3, 9.61, 9.92], "O43": [2.83, 1.79, 7.6], "O45": [5.77, 2.75, 9.79], "O47": [3.61, 1.6, 5.0], "O48": [8.92, 10.81, 8.87], "O50": [7.3, 6.96, 1.39], "O51": [4.28, 2.28, 1.65], "O52": [5.35, 9.65, 1.25], "O53": [2.66, 10.19, 7.0], "O54": [0.4, 3.76, 9.68], "O55": [10.04, 5.24, 7.9], "O56": [1.92, 4.21, 7.36], "O57": [7.54, 9.63, 2.72], "O58": [10.67, 5.62, 3.47], "O59": [3.2, 3.6, 9.48], "O61": [1.02, 5.82, 5.64], "O62": [1.44, 7.53, 3.06], "O65": [6.13, 4.01, 2.18], "O66": [9.03, 6.81, 5.75], "O67": [0.76, 9.44, 9.15], "O68": [2.9, 6.96, 0.59], "O69": [7.31, 7.63, 8.34], "O71": [7.57, 9.15, 10.31], "O72": [5.05, 10.51, 3.3], "Ti73": [7.51, 10.13, 1.02], "Ti74": [4.73, 7.15, 4.84], "Ti75": [4.5, 4.78, 2.53], "Ti76": [3.24, 5.57, 10.16], "Ti77": [9.48, 1.42, 7.94], "Ti78": [10.55, 7.06, 4.75], "Ti79": [0.34, 0.83, 2.4], "Ti80": [2.73, 2.94, 0.66], "Ti81": [7.26, 7.24, 10.35], "Ti83": [10.58, 8.79, 1.93], "Ti86": [2.7, 2.78, 3.8], "Ti87": [4.46, 9.91, 7.36], "Ti89": [2.61, 5.91, 7.15], "Ti90": [1.36, 5.86, 2.14], "Ti92": [3.87, 8.48, 0.31], "Ti93": [1.05, 9.04, 7.26], "Ti95": [2.1, 9.2, 3.94], "Ti96": [5.88, 2.56, 0.83], "Ti97": [8.96, 6.74, 7.77], "Ti98": [1.79, 10.74, 10.16], "Ti99": [6.68, 10.2, 4.58], "Ti100": [10.89, 4.4, 6.55], "Ti101": [9.42, 9.27, 9.52], "Ti103": [1.6, 2.66, 8.69], "Ti104": [5.34, 2.41, 5.19], "Ti105": [4.46, 2.08, 8.5], "Ti106": [7.62, 7.6, 3.1], "C109": [4.65, 9.88, 2.32]}}]}